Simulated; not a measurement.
{"guest": "Hf", "face": "Ti₅Si₃(0001)", "about": "Hf in place of Si, from the face inwards. That bears on whether it gathers at the face of a growing film of Ti5Si3, or is buried in it. The face was cut from the crystal with a = 7.44, c = 5.10 Å, with Si and Ti outermost. In r²SCAN+rVV10 a thinner clean slab has a lower magnetic state, which isn't used.", "method": "Plane-wave PAW DFT in VASP 6.6.1, with its usual datasets at 450 eV. rev-vdW-DF2 made the structures, from the proposals of the learned potential PET-MAD. RPBE, BEEF-vdW and r²SCAN+rVV10 are single points on those, with all lengths scaled to each one's own lattice. The face is an ideal one, in a small cell with no other defect, and energies are electronic unless they say otherwise. The slab is Ti28Si18, 12.8 Å thick with its lowest 16 atoms held, in a cell of 0.48 nm² by 26.3 Å. Its k-mesh is 3×3 for structures and 5×5 for energies, which are extrapolated from a Gaussian smearing of 0.2 eV, and have a dipole correction. The slab's runs have no spin, and each state was tested for a magnet from one start in rev-vdW-DF2. Against rev-vdW-DF2's, lengths are +1.1% in RPBE, +0.2% in BEEF-vdW, +0.0% in r²SCAN+rVV10. The guest is counted from solid Hf, and the atom that it replaces from solid Si, which needn't be in equilibrium with this compound.", "search": "One Si atom was replaced in each of 3 of its planes. At each site, PET-MAD relaxed 32 starts up to 1.5 Å off the site, and DFT the lowest one or two that stayed within 2.4 Å of it and left the other atoms on theirs. Any structure in which whole planes of the film had slid was set aside, even if lower, since these values are for the unfaulted film. The guest may be lower between the atoms, on top of the face, or where a neighbour has filled the site, none of which is sought here, and nor is any barrier.", "known_errors": ["Our check against measurements, mostly quoted ones, had only lone atoms in pure metals, with no halogen and only two on a lattice site. It added the interstitials' zero-point energies. For the deepest H's energy against the enthalpy of solution in the bulk, in 14 cases (H), rev-vdW-DF2 was off by a mean 0.11 eV (24% of their mean size), and by 21% in the changes between them, which met our mark. The first figure is 42% in RPBE, 52% in BEEF-vdW and 23% in r²SCAN+rVV10. For the face's state against the deepest, beside the enthalpy of segregation, in 15 cases (C, S, Si and H), rev-vdW-DF2 was off by a mean 0.29 eV (23% of their mean size), and by 56% in the changes between them, which missed our mark. The first figure is 25% in RPBE, 25% in BEEF-vdW and 30% in r²SCAN+rVV10. Those on a lattice site were off by 0.70 eV (50%) and 0.75 eV (79%), against measurements that we had marked beforehand as weak.", "In random samples, the differences between a case's states and tops moved by a mean 0.01 eV (1% of their mean size) and at most 0.10 eV, in 174 cases, with two more k-points each way in rev-vdW-DF2. Lone atoms' formation energies then moved by a mean 0.01 eV (1% of their mean size) and at most 0.14 eV, in 171 cases. The Bader charges' grid wasn't tested.", "Our DFT code, a second code with its own datasets, differed on the energies between states and tops by a mean 0.02 eV (1% of their mean size) and at most 0.14 eV, in 122 cases, and in r²SCAN+rVV10 by a mean 0.02 eV (1% of their mean size) and at most 0.15 eV, in 122 cases. It didn't repeat the formation energies.", "On lattice sites, a larger slab moved those differences in rev-vdW-DF2 by a mean 0.11 eV (13% of their mean size) and at most 0.53 eV, in 18 cases, and the formation energies by a mean 0.09 eV (5% of their mean size) and at most 0.59 eV, in 20 cases.", "Between the atoms, a larger slab moved those differences in rev-vdW-DF2 by a mean 0.08 eV (4% of their mean size) and at most 0.37 eV, in 9 cases, and the formation energies by a mean 0.05 eV (4% of their mean size) and at most 0.20 eV, in 9 cases.", "With three times the starts, on the same potential, 1 of 119 states and 1 of 15 tops were new or over 0.05 eV lower."], "sites": [{"site_under_the_outermost_atoms_Å": 0.0, "the_guest_lies": "in the site", "formation_energy_eV": {"rev-vdW-DF2": 2.67, "RPBE": 2.78, "BEEF-vdW": 2.76, "r²SCAN+rVV10": 3.07, "range": "0.40 eV, 14% of their mean size", "signs": "agree"}, "energy_over_that_at_5.1_Å_eV": {"rev-vdW-DF2": -1.08, "RPBE": -1.03, "BEEF-vdW": -1.11, "r²SCAN+rVV10": -1.01, "range": "0.10 eV, 9% of their mean size", "signs": "agree"}, "in_rev-vdW-DF2": {"move_off_the_site_Å": 0.46, "height_over_the_clean_face's_outermost_atoms_Å": 0.43, "nearest_neighbours_Å": {"Ti": [2.72, 2.72, 2.77, 2.77, 2.78, 3.17], "Si": [3.28]}, "bader_charge_e": -0.38, "largest_move_of_a_film_atom_Å": 0.16, "it_and_its_neighbours_Å": "Hf 0.00 0.00 0.43; Ti 0.31 2.62 -0.24; Ti -2.42 1.04 -0.24; Ti 2.23 0.46 -1.15; Ti -1.51 -1.70 -1.15; Ti 1.34 -2.33 -0.25; Ti -0.58 1.01 -2.51; Si 0.73 -1.26 -2.51"}}, {"site_under_the_outermost_atoms_Å": 2.6, "the_guest_lies": "in the site", "formation_energy_eV": {"rev-vdW-DF2": 3.4, "RPBE": 3.48, "BEEF-vdW": 3.52, "r²SCAN+rVV10": 3.72, "range": "0.32 eV, 9% of their mean size", "signs": "agree"}, "energy_over_that_at_5.1_Å_eV": {"rev-vdW-DF2": -0.35, "RPBE": -0.33, "BEEF-vdW": -0.35, "r²SCAN+rVV10": -0.36, "range": "0.03 eV, 9% of their mean size", "signs": "agree"}, "in_rev-vdW-DF2": {"move_off_the_site_Å": 0.2, "height_over_the_clean_face's_outermost_atoms_Å": -2.52, "nearest_neighbours_Å": {"Ti": [2.66, 2.66, 2.73, 2.74, 2.74, 2.75, 2.75, 2.77, 2.98], "Si": [2.79, 2.85]}, "bader_charge_e": -0.45, "largest_move_of_a_film_atom_Å": 0.26, "it_and_its_neighbours_Å": "Hf 0.00 0.00 -2.52; Ti 0.59 2.22 -3.86; Ti 0.59 -2.22 -3.86; Ti 2.73 0.00 -2.54; Ti -2.25 1.57 -2.56; Ti -2.25 -1.57 -2.56; Ti 0.57 -2.25 -1.06; Ti 0.58 2.25 -1.06; Ti -1.34 0.00 -0.10; Si 1.36 0.00 -0.08; Si 1.36 0.00 -5.03; Ti -1.35 0.00 -5.18"}}, {"site_under_the_outermost_atoms_Å": 5.1, "the_guest_lies": "in the site", "formation_energy_eV": {"rev-vdW-DF2": 3.75, "RPBE": 3.82, "BEEF-vdW": 3.87, "r²SCAN+rVV10": 4.08, "range": "0.33 eV, 9% of their mean size", "signs": "agree"}, "in_rev-vdW-DF2": {"move_off_the_site_Å": 0.13, "height_over_the_clean_face's_outermost_atoms_Å": -5.06, "nearest_neighbours_Å": {"Ti": [2.67, 2.67, 2.67, 2.68, 2.68, 2.68, 2.76, 2.93, 2.96], "Si": [2.85, 2.9]}, "bader_charge_e": -0.52, "largest_move_of_a_film_atom_Å": 0.21, "it_and_its_neighbours_Å": "Hf 0.00 0.00 -5.06; Ti -2.46 1.06 -5.08; Ti 0.31 2.66 -5.08; Ti 2.28 0.50 -3.76; Ti -1.58 -1.72 -3.76; Ti -1.57 -1.71 -6.40; Ti 2.27 0.51 -6.40; Ti 1.38 -2.39 -5.07; Si 0.72 -1.25 -2.61; Si 0.72 -1.25 -7.57; Ti -0.63 1.09 -2.42; Ti -0.63 1.09 -7.75"}}], "run_times": ["rev-vdW-DF2 single points on a crystal at several volumes in VASP, 3 runs (2 to 16 atoms): 280 to 1,258 s each on 16 vCPUs (AMD EPYC, Intel Xeon).", "RPBE single points on a crystal at several volumes in VASP, 3 runs (2 to 16 atoms): 23 to 595 s each on 16 vCPUs (AMD EPYC).", "BEEF-vdW single points on a crystal at several volumes in VASP, 3 runs (2 to 16 atoms): 395 to 1,285 s each on 16 vCPUs (AMD EPYC, Intel Xeon).", "r²SCAN+rVV10 single points on a crystal at several volumes in VASP, 3 runs (2 to 16 atoms): 334 to 1,272 s each on 16 vCPUs (AMD EPYC, Intel Xeon).", "a search with the learned potential PET-MAD, 4 runs (46 atoms): 36 to 58 s each on 16 vCPUs (AMD EPYC).", "rev-vdW-DF2 relaxation of a slab in VASP, with the learned potential PET-MAD choosing the steps, 5 runs (46 atoms): 829 to 1,487 s each on 16 vCPUs (AMD EPYC).", "rev-vdW-DF2 single point on a slab in VASP, with Bader's charges by critic2, 4 runs (46 atoms): 675 to 1,152 s each on 16 vCPUs (AMD EPYC, Intel Xeon).", "RPBE, BEEF-vdW and r²SCAN+rVV10 single points on a slab in VASP, 4 runs (46 atoms): 3,816 to 5,228 s each on 16 vCPUs (AMD EPYC).", "rev-vdW-DF2 test for spin in VASP, 4 runs (46 atoms): 1,872 to 6,282 s each on 16 vCPUs (AMD EPYC, Intel Xeon)."]}